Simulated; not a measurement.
{"formula": "Sr3Au3Ga", "space_group": "C2/m", "property": "relaxed structure and formation energy", "method": {"name": "r²SCAN", "program": "dft", "known_error": "On alloys and other crystals with few anions or none in our tests, it missed measured formation enthalpies by 0.05 eV per atom and volumes by 1.5% on average. Its competing phases and elements may have used any of our builds. Put on one zero, their energies agreed within 0.13 meV per atom in nine of ten, but about one magnetic run in fifty ended in another state."}, "notes": ["A learned potential took the relaxation's first steps, and DFT finished it. No distortion of lower symmetry was looked for, except any that an order of spins or orbitals brings, so the crystal may be unstable against one.", "The values with spin–orbit coupling rest on a further run, with no atom moved. All the others leave it out.", "The hull is built from a list of measured and predicted phases of these elements, in the same method. Most of those were relaxed by a learned potential and then loosely by DFT, which in a few left the potential's cell as it was.", "In our tests the cohesive energies of 22 transition metals missed by 0.4 eV per atom on average, and a compound carries its elements' errors in proportion.", "The states at the Fermi level are averaged over about 0.1 eV.", "A label such as Sr1 counts that element's sites, in the structure's order.", "The formation energy is relative to fcc Sr (ferromagnetic in r²SCAN, unlike the real metal; the moments lower that metal by about 8 meV per Sr atom), fcc Au and α-Ga.", "Our list of phases has no other structure of this formula, so none was compared."], "values": {"formation_energy_eV_per_atom": -0.747, "energy_above_hull_meV_per_atom": 33, "cohesive_energy_eV_per_atom": 3.39, "band_gap_eV": 0.0, "states_at_fermi_level_per_eV_per_atom": 0.6, "unenhanced_sommerfeld_coefficient_mJ_per_K2_per_mol_of_atoms": 1.42, "density_g_per_cm3": 8.02, "volume_Å3_per_atom": 27.32, "magnetic_order": "none", "formation_energy_with_spin_orbit_eV_per_atom": -0.755, "band_gap_with_spin_orbit_eV": 0.0, "states_at_fermi_level_with_spin_orbit_per_eV_per_atom": 0.6, "dimensions_of_bonding": 3, "is_polar": false, "nearest_neighbours_Å": {"Au–Ga": 2.58, "Au–Au": 2.91, "Sr–Au": 3.26}, "neighbours": {"Sr1": "7 Au (4 at 3.26, 2 at 3.38 and 1 at 3.60 Å), 4 Ga (2 at 3.28, 1 at 3.42 and 1 at 3.45 Å) and 4 Sr (1 at 3.80, 2 at 4.03 and 1 at 4.05 Å)", "Sr2": "7 Au (2 at 3.30, 1 at 3.31 and 4 at 3.35 Å) and 6 Sr (1 at 3.95, 1 at 3.98 and 4 at 4.12 Å)", "Sr3": "6 Au at 3.26 to 3.39 Å, 2 Ga at 3.48 Å and 6 Sr at 3.95 to 4.12 Å", "Au1": "3 Ga (2 at 2.58 and 1 at 2.84 Å), 1 Au at 3.14 Å and 6 Sr (3 at 3.26, 2 at 3.38 and 1 at 3.60 Å)", "Au2": "2 Au at 2.91 and 2.93 Å (107° apart) and 7 Sr at 3.27 to 3.35 Å", "Au3": "1 Ga at 2.83 Å, 1 Au at 2.93 Å and 7 Sr at 3.26 to 3.39 Å", "Ga": "4 Au (2 at 2.58, 1 at 2.83 and 1 at 2.84 Å) and 6 Sr at 3.28 to 3.48 Å"}, "shortest_distances_of_other_pairs_Å": {"Ga–Ga": 3.72}, "lowest_mixture_of_other_formulas": [{"formula": "SrAu", "space_group": "P2_1/m", "share_of_atoms": 0.571, "formation_energy_eV_per_atom": -0.822, "structure_is_from": "the Materials Project"}, {"formula": "SrAuGa", "space_group": "Imm2", "share_of_atoms": 0.429, "formation_energy_eV_per_atom": -0.726, "structure_is_from": "OQMD"}], "energy_above_that_mixture_meV_per_atom": 33}, "structure": {"cell": {"a": 11.622, "b": 4.458, "c": 15.711, "beta": 109.99}, "sites": [["Sr", "4i", 0.0285, 0, 0.3881], ["Sr", "4i", 0.103, 0, 0.9215], ["Sr", "4i", 0.2451, 0, 0.2336], ["Au", "4i", 0.3569, 0, 0.4544], ["Au", "4i", 0.388, 0, 0.9214], ["Au", "4i", 0.4608, 0, 0.7602], ["Ga", "4i", 0.2583, 0, 0.5968]], "relaxed_in": "r²SCAN", "before_relaxation": {"source": "a calculated one from the Alexandria database", "space_group": "C2/m", "cell": {"a": 11.773, "b": 4.475, "c": 15.84, "beta": 109.92}, "sites": [["Sr", "4i", 0.0273, 0, 0.387], ["Sr", "4i", 0.1027, 0, 0.9214], ["Sr", "4i", 0.2445, 0, 0.2328], ["Au", "4i", 0.3602, 0, 0.4545], ["Au", "4i", 0.3862, 0, 0.9218], ["Au", "4i", 0.4624, 0, 0.7604], ["Ga", "4i", 0.2602, 0, 0.5968]]}}, "notes_on_the_results": {"notes": ["The relaxed crystal is itself among the listed phases, one from Alexandria.", "No lower state came from starting with parallel spins."]}, "run_times": {"relaxation_and_ground_state": ["The learned potential PET-MAD, first guess at the structure, which DFT may not use (14 atoms): 14 s on 4 vCPUs (AMD EPYC).", "r²SCAN single point (14 atoms, 25 k-points, spin-polarised): 45 s on 4 vCPUs (Intel Xeon).", "r²SCAN single point, 4 runs (14 atoms): from 10 s (108 k-points, light settings) to 30 s (288 k-points) on 16 vCPUs (Intel Xeon), summing to 95 s.", "r²SCAN relaxation (14 atoms, 120 k-points, 5 steps): 34 s on 16 vCPUs (Intel Xeon).", "r²SCAN single point with band energies (14 atoms, 120 k-points, bands at 183 k-points): 52 s on 16 vCPUs (Intel Xeon).", "r²SCAN single point with density of states (14 atoms, 64 k-points, 512-point k-mesh for the density of states): 26 s on 16 vCPUs (Intel Xeon).", "r²SCAN+SOC single point with density of states (14 atoms, 64 k-points, 512-point k-mesh for the density of states): 2.0 min on 16 vCPUs (Intel Xeon).", "Together these used 92 vCPU-minutes."]}}